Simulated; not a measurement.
{"formula": "NaLi2Np3Se6", "space_group": "C2/m", "property": "effective masses", "method": {"name": "r²SCAN without spin–orbit coupling or phonons, as the bare bands' conductivity masses, averaged over each edge's carriers at 300 K", "program": "The DFT code and BoltzTraP2 26.3.1", "known_error": "We have no test on magnets or on f bands, whose masses depend strongly on the functional."}, "notes": ["A carrier's mass is the harmonic mean over directions.", "The distance to the next band is the least at one k-point, among the states within 0.1 eV of the edge.", "A density-of-states mass is that of one band with both spins which would hold as many carriers.", "The moments are held in their order, which a real crystal may have lost at 300 K. Another order, even of nearly the same energy, can halve or double a heavy mass.", "In reality an actinide's 5f bands are much changed by spin–orbit coupling and by correlation, which are left out, so the figures for any edge that is made of them are only a rough guide.", "Coordinates of k are in the reciprocal axes of the conventional cell.", "The remaining notes are on the crystal's structure and ground state.", "A partly filled 5f shell has several states in r²SCAN, and a calculation can end in one that is up to 0.1 eV per atom above the lowest, with another gap and another ranking of the magnetic orders.", "The ground state's moments on neptunium are the spins alone, without the orbital moments that spin–orbit coupling brings. The real moments on neptunium, and their order, may be quite different, or they may vanish.", "r²SCAN puts the filled 5f levels of neptunium too high and the empty ones too low, so the real gap may be much wider than r²SCAN's.", "With spin–orbit coupling a gap in r²SCAN is usually too narrow, so it needn't be nearer the real one than the gap without.", "r²SCAN can choose the wrong magnetic order, or give one to a crystal that really has none."], "caution": "Some of these results are doubtful; see the notes after them.", "values": {"electron_mass_mₑ": 0.46, "electron_masses_by_direction_mₑ": {"along b": 0.33, "at 19° from the normal to the ab plane": 0.47, "at 19° from a": 0.73}, "electron_density_of_states_mass_mₑ": 0.59, "effective_density_of_conduction_states_at_300_K_per_cm3": 1.1e+19, "conduction_bottom_at": "zone-boundary point k = (1, 0, 0)", "distance_to_the_next_conduction_band_of_its_spin_eV": 0.36, "distance_to_the_conduction_bottom_of_the_other_spin_eV": 0.19, "hole_mass_mₑ": 0.84, "hole_masses_by_direction_mₑ": {"along b": 0.29, "at 22° from [101]": 9.6, "at 19° from [10−1]": 30}, "hole_density_of_states_mass_mₑ": 2.2, "effective_density_of_valence_states_at_300_K_per_cm3": 8.5e+19, "valence_top_at": "near k = (0.33, 0, −0.3)", "distance_to_the_next_valence_band_of_its_spin_eV": 0.04, "distance_to_the_valence_top_of_the_other_spin_eV": 0.15}, "structure": {"cell": {"a": 17.995, "b": 4.236, "c": 8.212, "beta": 101.28}, "sites": [["Na", "2a", 0, 0, 0], ["Li", "4i", 0.3328, 0, 0.6652], ["Np", "2c", 0, 0, 0.5], ["Np", "4i", 0.3333, 0, 0.1682], ["Se", "4i", 0.1676, 0, 0.5823], ["Se", "4i", 0.1682, 0, 0.0831], ["Se", "4i", 0.4991, 0, 0.7451]], "relaxed_in": "r²SCAN", "starting_structure": "a calculated one from the Alexandria database"}, "ground_state": {"method": "r²SCAN", "program": "dft", "energy_above_hull_meV_per_atom": 15, "magnetic_order": "ferrimagnetic", "kind_of_order_is_decided_in_this_method": false}, "notes_on_the_results": {"notes": ["HSE06 puts the valence top at Γ, so the holes' masses may differ from these.", "The gap of these bands, 0.71 eV, is well under HSE06's, 1.32, so a light band's mass is probably too light.", "The remaining notes are on the crystal's structure and ground state.", "The magnetic order is undecided, since the lowest states are too close to rank with confidence.", "Relaxing the crystal in its magnetic order failed or led to another order, so its structure is not its own minimum."]}, "run_times": {"this_property": ["r²SCAN single point with band energies, 10 runs (12 atoms, 150 k-points, spin-polarised): from 2.2 min (bands at 256 k-points) to 12 min (bands at 58 k-points) on 16 vCPUs, summing to 64 min.", "BoltzTraP2, band interpolation and Boltzmann transport (12 atoms, 7 bands, 543 irreducible k-points): 6 s on 4 vCPUs (Intel Xeon).", "Together these used 17 vCPU-hours."]}}